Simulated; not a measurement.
{"formula": "Yb2RuOsO6", "space_group": "C2/m", "property": "band gap", "method": {"name": "HSE06, without phonons or spin–orbit coupling", "program": "dft", "known_error": "In our one test on a magnet of a 4d or 5d metal HSE06's gap was about 2 eV wider than the measured one, and in 44 magnetic insulators of 3d metals it missed by 0.7 eV on average."}, "notes": ["The least direct gap is taken within one spin.", "HSE06's band edges were sought on its k-mesh, at points where the ground state's bands lie at or near their edges, and where its own levels pointed to a narrower gap. So a place that symmetry doesn't fix is usually taken from those bands, and is only rough.", "HSE06 with spin–orbit coupling isn't set up here for magnets.", "Spin–orbit coupling, which is left out, splits a partly filled f shell, and may change this gap markedly.", "Coordinates of k are in the reciprocal axes of the conventional cell.", "The remaining notes are on the crystal's structure and ground state.", "r²SCAN binds trivalent Yb too weakly, by about 0.6 eV for each Yb atom beyond its usual error, and divalent YbCl₂ by 0.4, in our tests against measurement. It also puts Yb's filled 4f levels too high, which narrows the gap of a compound of divalent Yb or closes it.", "The magnetic orders were compared without spin–orbit coupling, which is strong on Ru and Os, and can change which is lowest.", "r²SCAN can give a metal moments that are too large, or that the real one lacks, and can choose the wrong order."], "caution": "Some of these results are doubtful; see the notes after them.", "values": {"band_gap_eV": 0.48, "gap_type": "indirect, but nearly direct", "valence_top_at": "near k = (0.67, 0, −0.13)", "conduction_bottom_at": "zone-boundary point k = (1, 0, −0.5)", "least_direct_gap_eV": 0.51, "least_direct_gap_at": "near k = (0.67, 0, −0.2)", "band_gap_with_spin_orbit_eV": null}, "structure": {"cell": {"a": 9.519, "b": 5.41, "c": 5.539, "beta": 125.16}, "sites": [["Yb", "4i", 0.2504, 0, 0.7241], ["Ru", "2a", 0, 0, 0], ["Os", "2d", 0, 0.5, 0.5], ["O", "4i", 0.257, 0, 0.1365], ["O", "8j", 0.0708, 0.2516, 0.3259]], "relaxed_in": "r²SCAN", "starting_structure": "a calculated one from the Alexandria database"}, "ground_state": {"method": "r²SCAN", "program": "dft", "energy_above_hull_meV_per_atom": 174, "band_gap_eV": 0.0, "band_gap_with_spin_orbit_eV": 0.0, "magnetic_order": "ferromagnetic"}, "notes_on_the_results": {"notes": ["Both edges belong to the minority spin.", "HSE06 can hold up moments and open a false gap in a compound of a 4d or 5d metal that is really a metal, as many ruthenates and molybdates are.", "The remaining notes are on the crystal's structure and ground state.", "With an open 4f shell on Yb, the crystal may really have a gap: in our tests r²SCAN left none in NaYbS₂, to which HSE06 gave 2.2 eV."]}, "run_times": {"this_property": ["HSE06 single point with band energies, 5 runs (10 atoms, 5×5×5 k-mesh, spin-polarised): from 17 min (bands at 16 k-points) to 23 min (bands at 15 k-points) on 16 vCPUs (Intel Xeon), summing to 1.7 h.", "PBEsol+U single point, 6 runs (10 atoms, 3×3×3 k-mesh, spin-polarised): 25 s to 2.4 min each on 4 vCPUs (Intel Xeon), summing to 6.2 min.", "PBEsol+U search for the lowest filling of the orbitals (10 atoms, 3×3×3 k-mesh, spin-polarised, light settings): 4.0 min on 4 vCPUs (Intel Xeon).", "Together these used 27 vCPU-hours."]}}